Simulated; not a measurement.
{"formula": "Ta2NiS5", "space_group": "Cmcm", "property": "relaxed structure and ground state", "method": {"name": "rVV10", "program": "VASP 6.6.1", "in_general": "The crystal is relaxed with density functional theory in VASP, a plane-wave PAW code, using rVV10, a nonlocal van der Waals functional, with spin. DFT starts from a learned potential's guess (PET-MAD or PET-OMat) where that lies near the starting structure, and from the starting structure too where the guess goes far. A few collinear magnetic orders are tried wherever a moment survives, and the relaxation keeps the starting symmetry unless such an order lowers it. All this is at 0 K, for perfectly ordered crystals, without zero-point energy, spin–orbit coupling or a Hubbard U. VASP gives the energies, forces and stresses, and our own optimiser moves the atoms and the cell, with the stress corrected for the finite cutoff."}, "values": {"volume_Å3_per_atom": 20.13, "density_g_per_cm3": 5.99, "formation_energy_eV_per_atom": -0.935, "band_gap_eV": 0.0, "magnetic_order": "none"}, "structure": {"cell": {"a": 3.456, "b": 12.169, "c": 15.313}, "sites": [["Ni", "4c", 0, 0.1991, 0.25], ["Ta", "8f", 0, 0.2786, 0.6094], ["S", "4c", 0, 0.8222, 0.25], ["S", "8f", 0, 0.0824, 0.1362], ["S", "8f", 0, 0.3524, 0.0493]], "relaxed_in": "rVV10", "starting_structure": "a calculated one from the Materials Project", "before_relaxation": {"space_group": "Cmcm", "cell": {"a": 3.43, "b": 12.67, "c": 15.162}, "sites": [["Ni", "4c", 0, 0.1992, 0.25], ["Ta", "8f", 0, 0.2782, 0.609], ["S", "4c", 0, 0.8138, 0.25], ["S", "8f", 0, 0.0904, 0.1361], ["S", "8f", 0, 0.3467, 0.0501]]}}, "notes_on_the_results": {"notes": ["Relaxed Ta₂NiS₅: space group Cmcm, 16 atoms in the primitive cell, 20.13 Å³ per atom, 5.99 g/cm³", "Neighbours: Ni has 4 S (2 at 2.25 and 2 at 2.29 Å) and 4 Ta at 2.77 Å [NiS₄ tetrahedron, angles 98 to 114°]. Ta has 6 S at 2.45 to 2.59 Å and 2 Ni at 2.77 Å [TaS₆ octahedron, angles 83 to 101°]. S1 has 2 Ni at 2.29 Å and 2 Ta at 2.48 Å. S2 has 1 Ni at 2.25 Å and 2 Ta at 2.45 Å. S3 has 3 Ta (2 at 2.52 and 1 at 2.59 Å). The shortest Ni–Ni distance is 3.46 Å and Ta–Ta 3.46 Å.", "The strongest bonds, judged by their lengths, form layers, and the shortest contact between those is S–S at 3.55 Å.", "Formation energy: −0.935 eV per atom, from ferromagnetic fcc Ni (space group Fm-3m), bcc Ta (space group Im-3m) and orthorhombic S₈ (space group Fddd).", "Magnetism: no moments. No lower state came from starting with parallel or opposed spins.", "Band gap (rVV10): none, or under 0.05 eV, as the valence and conduction bands touch or nearly do. The density of states at the Fermi level, averaged over about 0.1 eV, is 0.14 per eV per atom."]}, "run_times": {"this_calculation": ["VASP, rVV10 single point, 8 runs (light settings): from 8.4 min (16 atoms, 96 k-points) to 71 min (32 atoms, 48 k-points, spin-polarised) on 32 vCPUs, summing to 4.6 h.", "The learned potential PET-OMat, finite-difference Hessian to precondition DFT's relaxation, 3 runs (16 atoms): 8 to 11 s each on 4 vCPUs, summing to 27 s.", "VASP, rVV10 relaxation, 3 runs (16 atoms): from 27 min (80 k-points, 7 steps) to 60 min (54 k-points, 9 steps) on 32 vCPUs, summing to 2.4 h.", "VASP, rVV10 single point with band energies (16 atoms, 160 k-points, bands at 396 k-points): 33 min on 32 vCPUs (AMD EPYC).", "Together these used 241 vCPU-hours."]}}